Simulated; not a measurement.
{"formula": "Eu2Rh5B4", "space_group": "Fmmm", "property": "magnetic ordering temperature, exchange couplings and magnons", "method": {"name": "r²SCAN+U (U = 5.4 eV on Eu) linear response, with a classical Monte Carlo", "program": "The DFT code and UppASD 6.0.2"}, "notes": ["The spins are turned slightly, with all the electrons free to relax, and the energy is mapped on E = −Σ J e·e over pairs of unit vectors, so a positive J favours parallel spins.", "The Curie–Weiss temperature is much rougher than an ordering temperature, and can have the wrong sign where couplings compete.", "A coupling's neighbours are the number of such pairs that an atom of its first site has, on average.", "The remaining notes are on the crystal's structure and ground state.", "r²SCAN puts Eu's filled 4f levels too high, which narrows the gap of a compound of divalent Eu or closes it, and its volume can be 5% too small. It also binds trivalent Eu too weakly, by about 0.6 eV for each Eu atom beyond its usual error, in our test against measurement.", "r²SCAN can choose the wrong magnetic order in a metal."], "caution": "Some of these results are doubtful; see the notes after them.", "structure": {"cell": {"a": 5.496, "b": 9.929, "c": 11.241}, "sites": [["Eu", "8i", 0, 0, 0.3575], ["Rh", "4a", 0, 0, 0], ["Rh", "8e", 0.25, 0.25, 0], ["Rh", "8f", 0.25, 0.25, 0.25], ["B", "16m", 0, 0.1618, 0.1296]], "relaxed_in": "r²SCAN", "starting_structure": "a measured one from the Crystallography Open Database"}, "values": {"curie_temperature_K": 62, "mean_field_temperature_K": 85, "curie_weiss_temperature_K": 85, "model_keeps_the_order": true, "magnon_bandwidth_meV": 10.0, "mean_spins_with_what_they_induce_μB": {"Eu": 6.9}, "chief_couplings": [{"pair": "Eu–Eu", "distance_Å": 3.2, "neighbours": 1, "J_meV": 8.0}, {"pair": "Eu–Eu", "distance_Å": 3.66, "neighbours": 2, "J_meV": 1.3}, {"pair": "Eu–Eu", "distance_Å": 5.5, "neighbours": 2, "J_meV": 0.6}, {"pair": "Eu–Eu", "distance_Å": 5.52, "neighbours": 2, "J_meV": 1.1}, {"pair": "Eu–Eu", "distance_Å": 5.67, "neighbours": 4, "J_meV": 1.0}, {"pair": "Eu–Eu", "distance_Å": 6.36, "neighbours": 2, "J_meV": 0.8}, {"pair": "Eu–Eu", "distance_Å": 6.52, "neighbours": 4, "J_meV": 0.41}]}, "ground_state": {"method": "r²SCAN", "program": "dft", "energy_above_hull_meV_per_atom": 0, "magnetic_order": "ferromagnetic"}, "notes_on_the_results": {"notes": ["Europium's couplings are weak, so they can be sensitive to the PAW data, to the U, and to the orbitals on which that acts, which here are orthogonalised pseudo-atomic ones.", "In this calculation it is a metal.", "All of one atom's couplings add up to: Eu +21.9 meV. The model fades them out between 12 and 24 Å, and each sum is of the faded ones, though the chief couplings are given whole.", "In the model this order is stable against every small turn, so no spiral, canting or other order lies lower.", "The magnons are from linear spin-wave theory without anisotropy, and the stiffness D of ħω = Dq² is 18 meV Å², the geometric mean of three principal values that run from 12 to 34. That is an exchange stiffness A of 0.64 pJ/m. But the long waves depend too much on distant couplings for that to be given as a value. The higher magnons would be broadened by the electrons' spin flips.", "The response is on a k-mesh of 675 points, with a smearing of 0.1 eV.", "A metal's distant couplings converge slowly. In our test on 142 metals of up to 16 atoms, by the force theorem, a k-mesh 1.5 times as fine, with the couplings faded out by 36 Å, changed the mean-field temperature by a median 1%. It changed those stiffnesses and magnon speeds that we would give as values by a median 3%, and one in ten by over 14%, and it reversed the order's stability against small turns in 9 of the metals."]}, "run_times": {"this_property": ["r²SCAN+U single point (11 atoms, 5×5×5 k-mesh, spin-polarised, light settings): 18 s on 4 vCPUs (AMD EPYC).", "r²SCAN+U single point with exchange couplings (11 atoms, 675 k-points, spin-polarised): 23 min on 8 vCPUs (Intel Xeon).", "UppASD, classical Heisenberg Monte Carlo temperature scan with the model's ground state and spin waves (2 spins and 744 couplings per cell, supercells of some thousands of spins): 5.3 min on 2 vCPUs (AMD EPYC).", "Together these used 3.2 vCPU-hours."]}}